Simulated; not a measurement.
{"formula": "SrVCoP2", "space_group": "I-4m2", "property": "magnetic moments under pressure", "method": {"name": "r²SCAN, from cells of slightly less and more volume with the shape and atoms relaxed, at 0 K", "program": "dft", "known_error": "In our tests of r²SCAN on three strongly magnetic metals, the net moment's fall with pressure was within 12% of the measured one in two of them, but three times too small in YFe₂, and in 29 crystals whose d ln m/d ln V was 1 or more, another meta-GGA found no magnetic order in half, and typically differed by a factor of two in the rest."}, "notes": ["The remaining notes are on the crystal's structure and ground state.", "r²SCAN puts the magnetic metals Cr, Fe and Co too low in energy beside many of their compounds, so one that has been made can seem unstable, most of all where that element is among its competing phases.", "r²SCAN can give a metal moments that are too large, or that the real one lacks, and can choose the wrong order."], "caution": "The crystal's structure or ground state is in some doubt; see the notes after the results.", "structure": {"cell": {"a": 3.822, "c": 12.224}, "sites": [["Sr", "2a", 0, 0, 0], ["V", "2c", 0, 0.5, 0.25], ["Co", "2d", 0, 0.5, 0.75], ["P", "4e", 0, 0, 0.3555]], "relaxed_in": "r²SCAN", "starting_structure": "a calculated one from the Alexandria database"}, "values": {"log_moment_slope_with_log_volume": 1.39, "hydrostatic_bulk_modulus_GPa": 79.5}, "ground_state": {"method": "r²SCAN", "program": "dft", "energy_above_hull_meV_per_atom": 91, "magnetic_order": "antiferromagnetic", "kind_of_order_is_decided_in_this_method": false}, "notes_on_the_results": {"notes": ["With 2% less and more volume (steps of 0.02 in ln V), and the shape and atoms relaxed, in the same magnetic order, the pressure changes by +1.65 and −1.53 GPa, which is a bulk modulus of 79.5 GPa. Each 1% of volume changes a by 0.23% and c by 0.55%.", "The integral of the spin density's size, which is 0.54 μB per atom, changes by −2.81% when squeezed and by +2.74% when stretched, so d ln m/d ln V is 1.39.", "The remaining notes are on the crystal's structure and ground state.", "The magnetic order is undecided, since the lowest states are too close to rank with confidence."]}, "run_times": {"this_property": ["r²SCAN relaxation in a fixed cell, 7 runs (10 atoms, 486 k-points, spin-polarised): from 8 s (2 steps) to 29 s (3 steps) on 16 vCPUs, summing to 2.6 min."]}}